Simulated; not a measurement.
{"material": "amorphous Y₀.₆Ti₀.₄O₁.₇ on SiGe", "family": "amorphous insulators on silicon, germanium and other cubic channels", "design": {"channel": "SiGe", "host": "Y", "guest": "Ti", "share": 0.4, "nitrogen": 0}, "what": "one periodic stack of amorphous Y₀.₆Ti₀.₄O₁.₇ and SiGe(001), with two interfaces", "formula": "Ti17Y26Ge44O89Si44", "method": "A stack is periodic, with two abrupt interfaces on SiGe(001), and has no native oxide, interlayer, hydrogen or fixed charge. The insulator has just enough extra anions to take the electrons of the faces' cut bonds. The channel is an unstrained, ordered cell of eight atoms, and not a random alloy. The insulator was melted and quenched between the faces by the learned potential PET-MAD, with every mass set to 25 u, under restraints that keep the channel whole, its back bonds free of anions, the anions apart and the film unpolarised. Then r²SCAN relaxed it for up to about eight steps at one k-point, with the channel's inner planes held, and lined up the two sides by the potentials at their atoms. The insulator's edges are medians over 6 cells of the glass alone, which PET-MAD quenched and r²SCAN relaxed. They are from PBE0 with 1/ε∞ of exact exchange, in one snapshot of PET-MAD's zero-point and 300 K vibrations. The channel's edges are HSE06's at r²SCAN's lattice, with the valence edge raised as spin–orbit coupling raises r²SCAN's. The code is our DFT code, but for the channel's lattice and spin–orbit shift and the glass's ε∞, which are VASP's.", "check_against_measurements": {"summary": "This method failed its check, against internal photoemission from one group on 12 channels and photoemission from seven groups on silicon. Between channels, a change in the insulator's conduction edge over the channel's valence edge was 0.68 eV off (root mean square), where 0.5 was allowed and predicting no change gives 0.70. A change of insulator was 0.69 eV off for electrons, against 0.64, and 0.87 for holes, against 0.92. Without silica, both were about twice as far off as predicting no change. Against internal photoemission, the conduction edges of insulators other than silica lay 0.5 eV too low on silicon, on average, and 0.5 eV too high on germanium. Barriers for holes were 0.7 eV too high on average, and Al₂O₃'s and HfO₂'s on silicon 0.9 to 2.3 eV too high. Nine of the alloy channels weren't compared, SiGe among them. The channel's gap, which the barrier for electrons subtracts, is unchecked, as are the density, the permittivity and the bonds.", "properties": {}}, "caveats": ["The potential feels no long-range field, and it sets where the ions near the interface end up, and so the interface's dipole. Melting eight pairs again in r²SCAN moved their mean barriers by up to 0.7 eV, and the standard errors leave that out.", "A stack has a gap if r²SCAN gives it over 0.3 eV at its one k-point. The others are averaged in, and the mean is unsound if they are the majority.", "By our own rule, a cell is partly crystallised if its cations' strongest Bragg peak is over half a perfect crystal's. Glassy ones have 0.15 to 0.4 of it, and some lie between.", "The hybrid's gaps of these glasses can miss those of real films by about 2 eV either way. Silica's is 9.9 eV against a measured 8.9 (Afanas'ev and Stesmans, 2000)."], "this_stack": {"electron_barrier_ev": 1.716, "hole_barrier_ev": 2.874, "r2scan_gap_at_one_k_point_ev": 1.152}, "mean_of_all_stacks": {"electron_barrier_ev": 1.374, "hole_barrier_ev": 3.218, "percent_with_a_gap": 100.0}, "partly_crystallised": false, "strongest_bragg_peak_of_the_cations": 0.284, "mean_atom_of_the_channel_faces": {"bonds_to_insulator_anions": 2.0, "bonds_to_insulator_cations": 0.0, "bonds_along_the_face": 0.0, "share_with_under_four_bonds": 0.0}, "largest_force_left_ev_angstrom": 0.22, "quench_ps": 13.8, "structure_from_learned_potential": {"lattice_angstrom": [[11.106, 0.0, 0.0], [0.0, 11.106, 0.0], [0.0, 0.0, 30.564]], "sites_fractional": [["Si", 0.0188, 0.0105, 0.4476], ["Ge", 0.2374, 0.2338, 0.4545], ["Si", 0.0338, 0.5281, 0.4579], ["Ge", 0.2319, 0.7434, 0.4444], ["Si", 0.5276, 0.0176, 0.4574], ["Ge", 0.7257, 0.245, 0.4542], ["Si", 0.5138, 0.5217, 0.4604], ["Ge", 0.7239, 0.7304, 0.4519], ["Si", 0.1227, 0.3797, 0.411], ["Ge", 0.3858, 0.1224, 0.4111], ["Si", 0.1131, 0.8741, 0.401], ["Ge", 0.3848, 0.6228, 0.4091], ["Si", 0.6094, 0.3825, 0.4101], ["Ge", 0.8759, 0.1312, 0.4101], ["Si", 0.6162, 0.8761, 0.4085], ["Ge", 0.8799, 0.6182, 0.412], ["Si", 0.0034, 0.2534, 0.3645], ["Ge", 0.2511, 0.0026, 0.3633], ["Si", 0.9934, 0.7428, 0.3619], ["Ge", 0.2503, 0.5001, 0.3645], ["Si", 0.5012, 0.2505, 0.3639], ["Ge", 0.7476, 0.0013, 0.3646], ["Si", 0.5008, 0.7505, 0.3629], ["Ge", 0.7468, 0.4979, 0.3652], ["Si", 0.1223, 0.125, 0.3179], ["Ge", 0.3778, 0.375, 0.3179], ["Si", 0.1223, 0.625, 0.3179], ["Ge", 0.3778, 0.875, 0.3179], ["Si", 0.6223, 0.125, 0.3179], ["Ge", 0.8778, 0.375, 0.3179], ["Si", 0.6223, 0.625, 0.3179], ["Ge", 0.8778, 0.875, 0.3179], ["Si", 0.0027, 0.0, 0.2725], ["Ge", 0.2472, 0.25, 0.2725], ["Si", 0.0027, 0.5, 0.2725], ["Ge", 0.2472, 0.75, 0.2725], ["Si", 0.5027, 0.0, 0.2725], ["Ge", 0.7472, 0.25, 0.2725], ["Si", 0.5027, 0.5, 0.2725], ["Ge", 0.7472, 0.75, 0.2725], ["Si", 0.1223, 0.375, 0.2271], ["Ge", 0.3778, 0.125, 0.2271], ["Si", 0.1223, 0.875, 0.2271], ["Ge", 0.3778, 0.625, 0.2271], ["Si", 0.6223, 0.375, 0.2271], ["Ge", 0.8778, 0.125, 0.2271], ["Si", 0.6223, 0.875, 0.2271], ["Ge", 0.8778, 0.625, 0.2271], ["Si", 0.0027, 0.25, 0.1817], ["Ge", 0.2472, 0.0, 0.1817], ["Si", 0.0027, 0.75, 0.1817], ["Ge", 0.2472, 0.5, 0.1817], ["Si", 0.5027, 0.25, 0.1817], ["Ge", 0.7472, 0.0, 0.1817], ["Si", 0.5027, 0.75, 0.1817], ["Ge", 0.7472, 0.5, 0.1817], ["Si", 0.1223, 0.125, 0.1363], ["Ge", 0.3778, 0.375, 0.1363], ["Si", 0.1223, 0.625, 0.1363], ["Ge", 0.3778, 0.875, 0.1363], ["Si", 0.6223, 0.125, 0.1363], ["Ge", 0.8778, 0.375, 0.1363], ["Si", 0.6223, 0.625, 0.1363], ["Ge", 0.8778, 0.875, 0.1363], ["Si", 0.999, 0.0017, 0.0907], ["Ge", 0.2506, 0.2508, 0.0904], ["Si", 0.0023, 0.5002, 0.0901], ["Ge", 0.2514, 0.749, 0.09], ["Si", 0.5044, 0.9941, 0.0916], ["Ge", 0.7498, 0.2494, 0.0882], ["Si", 0.5041, 0.4991, 0.0888], ["Ge", 0.7468, 0.752, 0.0885], ["Si", 0.1241, 0.3761, 0.045], ["Ge", 0.3873, 0.1229, 0.0478], ["Si", 0.1208, 0.8765, 0.0475], ["Ge", 0.3831, 0.627, 0.0428], ["Si", 0.6241, 0.3741, 0.0416], ["Ge", 0.8801, 0.1226, 0.0414], ["Si", 0.6103, 0.8688, 0.0421], ["Ge", 0.8827, 0.6282, 0.0433], ["Si", 0.0293, 0.2321, 0.0], ["Ge", 0.233, 0.0216, 0.0037], ["Si", 0.0242, 0.7399, 0.0001], ["Ge", 0.2357, 0.5197, 0.9985], ["Si", 0.5181, 0.2279, 0.9999], ["Ge", 0.7218, 0.0116, 0.9977], ["Si", 0.5152, 0.7254, 0.9915], ["Ge", 0.7382, 0.5229, 0.9963], ["Ti", 0.1198, 0.9657, 0.833], ["O", 0.4689, 0.129, 0.6925], ["Y", 0.2484, 0.2444, 0.8154], ["O", 0.281, 0.4882, 0.9459], ["Ti", 0.7026, 0.3295, 0.5616], ["O", 0.9767, 0.3, 0.9585], ["O", 0.9743, 0.6547, 0.8704], ["O", 0.7576, 0.3142, 0.505], ["O", 0.1455, 0.3426, 0.7665], ["O", 0.219, 0.9183, 0.6543], ["O", 0.2895, 0.8417, 0.484], ["Y", 0.3249, 0.7478, 0.8112], ["O", 0.3435, 0.2638, 0.6265], ["Ti", 0.8771, 0.8794, 0.5391], ["O", 0.9935, 0.6177, 0.6332], ["O", 0.1293, 0.6347, 0.468], ["O", 0.7312, 0.6939, 0.6394], ["O", 0.714, 0.9517, 0.8496], ["Y", 0.6404, 0.2011, 0.7322], ["O", 0.8785, 0.1127, 0.8885], ["O", 0.9909, 0.8061, 0.9548], ["Y", 0.0909, 0.797, 0.6195], ["O", 0.9106, 0.2532, 0.7708], ["O", 0.4852, 0.9727, 0.5053], ["Y", 0.8889, 0.8964, 0.8976], ["O", 0.6671, 0.4764, 0.5836], ["Ti", 0.4697, 0.7534, 0.7078], ["O", 0.4183, 0.274, 0.9668], ["O", 0.0791, 0.1314, 0.834], ["O", 0.3899, 0.2577, 0.7587], ["O", 0.089, 0.556, 0.803], ["O", 0.0893, 0.9274, 0.8902], ["O", 0.7604, 0.7187, 0.8906], ["O", 0.761, 0.1889, 0.5913], ["O", 0.4619, 0.7699, 0.9453], ["O", 0.9546, 0.918, 0.8257], ["O", 0.4106, 0.5269, 0.6014], ["O", 0.9379, 0.7509, 0.5637], ["O", 0.2414, 0.769, 0.5677], ["Ti", 0.3631, 0.6833, 0.6034], ["O", 0.2577, 0.2474, 0.5114], ["O", 0.5905, 0.8583, 0.7094], ["O", 0.8924, 0.3971, 0.589], ["O", 0.3167, 0.5723, 0.7747], ["Y", 0.5897, 0.8218, 0.8888], ["O", 0.3504, 0.8264, 0.7399], ["O", 0.9958, 0.83, 0.6892], ["O", 0.6245, 0.1402, 0.9781], ["O", 0.7773, 0.2437, 0.686], ["Y", 0.9672, 0.7259, 0.7992], ["O", 0.2761, 0.4232, 0.7005], ["O", 0.2536, 0.0507, 0.7834], ["O", 0.4402, 0.4597, 0.4988], ["Ti", 0.3685, 0.2858, 0.6845], ["O", 0.8036, 0.5051, 0.9435], ["O", 0.1427, 0.8279, 0.7923], ["O", 0.6205, 0.6177, 0.473], ["O", 0.7796, 0.8072, 0.498], ["Y", 0.8679, 0.0989, 0.8117], ["O", 0.6442, 0.3712, 0.7756], ["O", 0.5161, 0.3674, 0.6907], ["Y", 0.6775, 0.1212, 0.8984], ["O", 0.9907, 0.9802, 0.583], ["Y", 0.836, 0.5953, 0.5922], ["Ti", 0.0237, 0.3736, 0.5521], ["Ti", 0.3526, 0.8693, 0.5387], ["Ti", 0.1032, 0.5317, 0.8596], ["O", 0.2214, 0.651, 0.8701], ["O", 0.7134, 0.4878, 0.8522], ["O", 0.8689, 0.5816, 0.7643], ["Y", 0.3688, 0.3669, 0.5581], ["O", 0.8081, 0.9772, 0.66], ["O", 0.0918, 0.5908, 0.716], ["Y", 0.603, 0.072, 0.5551], ["Y", 0.1486, 0.4978, 0.648], ["O", 0.1294, 0.1039, 0.4612], ["O", 0.9832, 0.9602, 0.4962], ["O", 0.5355, 0.6083, 0.7201], ["O", 0.1284, 0.1326, 0.9823], ["O", 0.2815, 0.9581, 0.9522], ["O", 0.2451, 0.1438, 0.6998], ["O", 0.0071, 0.2211, 0.542], ["Y", 0.8912, 0.6425, 0.6971], ["Ti", 0.3495, 0.0215, 0.8997], ["O", 0.9716, 0.1687, 0.644], ["O", 0.7548, 0.9472, 0.5731], ["Y", 0.0497, 0.219, 0.7199], ["Ti", 0.3841, 0.0955, 0.7473], ["Y", 0.4709, 0.4516, 0.7591], ["O", 0.5511, 0.2659, 0.5569], ["O", 0.4778, 0.7321, 0.6476], ["Ti", 0.8756, 0.0744, 0.6149], ["O", 0.1377, 0.6527, 0.9825], ["O", 0.7624, 0.0403, 0.7511], ["Ti", 0.6098, 0.354, 0.8442], ["O", 0.2385, 0.6693, 0.6423], ["O", 0.9437, 0.4295, 0.8648], ["Y", 0.3425, 0.0557, 0.6352], ["O", 0.8268, 0.8119, 0.749], ["O", 0.5748, 0.3, 0.8984], ["O", 0.7835, 0.4817, 0.6641], ["O", 0.518, 0.7816, 0.8242], ["Y", 0.5864, 0.5323, 0.6509], ["O", 0.1633, 0.4163, 0.5789], ["O", 0.0048, 0.0275, 0.7381], ["O", 0.4659, 0.7773, 0.5639], ["Y", 0.1916, 0.7839, 0.9217], ["Y", 0.6436, 0.8686, 0.6369], ["Y", 0.1671, 0.9121, 0.7219], ["O", 0.1795, 0.3782, 0.8676], ["Ti", 0.8761, 0.942, 0.7164], ["Y", 0.0138, 0.2571, 0.8923], ["O", 0.0044, 0.3793, 0.68], ["Y", 0.8405, 0.416, 0.7957], ["O", 0.6246, 0.6315, 0.9814], ["O", 0.989, 0.4698, 0.5033], ["O", 0.5191, 0.0014, 0.6103], ["Y", 0.6423, 0.8983, 0.7827], ["Y", 0.3737, 0.3574, 0.9061], ["O", 0.7394, 0.9545, 0.9434], ["Ti", 0.1809, 0.5007, 0.7513], ["O", 0.2951, 0.9049, 0.8616], ["O", 0.5077, 0.0083, 0.8994], ["O", 0.2923, 0.0122, 0.5645], ["O", 0.5225, 0.0539, 0.7735], ["Ti", 0.8643, 0.34, 0.6532], ["O", 0.634, 0.1155, 0.4729], ["O", 0.4451, 0.3873, 0.8332], ["O", 0.3096, 0.1712, 0.8824], ["Ti", 0.8248, 0.5665, 0.8895], ["O", 0.7108, 0.2212, 0.8346], ["Y", 0.125, 0.0764, 0.5363]]}, "structure_after_r2scan": {"lattice_angstrom": [[11.106, 0.0, 0.0], [0.0, 11.106, 0.0], [0.0, 0.0, 30.564]], "sites_fractional": [["Si", 0.0152, 0.0096, 0.4474], ["Ge", 0.2343, 0.2309, 0.4546], ["Si", 0.0325, 0.5263, 0.4585], ["Ge", 0.2259, 0.7454, 0.4462], ["Si", 0.5259, 0.0146, 0.4566], ["Ge", 0.7223, 0.2413, 0.4537], ["Si", 0.5131, 0.5182, 0.4598], ["Ge", 0.7217, 0.727, 0.4519], ["Si", 0.1222, 0.3785, 0.4118], ["Ge", 0.3831, 0.1217, 0.4115], ["Si", 0.1105, 0.8722, 0.4013], ["Ge", 0.3814, 0.6265, 0.4112], ["Si", 0.6086, 0.3789, 0.4101], ["Ge", 0.8733, 0.1308, 0.4104], ["Si", 0.6164, 0.8729, 0.4087], ["Ge", 0.8788, 0.6178, 0.4127], ["Si", 0.0024, 0.253, 0.3646], ["Ge", 0.2494, 0.0007, 0.3633], ["Si", 0.9918, 0.7416, 0.3616], ["Ge", 0.2501, 0.5003, 0.3649], ["Si", 0.4993, 0.2489, 0.3635], ["Ge", 0.7466, 0.9995, 0.3644], ["Si", 0.4988, 0.7493, 0.3629], ["Ge", 0.7463, 0.4962, 0.3651], ["Si", 0.1223, 0.125, 0.3179], ["Ge", 0.3778, 0.375, 0.3179], ["Si", 0.1223, 0.625, 0.3179], ["Ge", 0.3778, 0.875, 0.3179], ["Si", 0.6223, 0.125, 0.3179], ["Ge", 0.8778, 0.375, 0.3179], ["Si", 0.6223, 0.625, 0.3179], ["Ge", 0.8778, 0.875, 0.3179], ["Si", 0.0027, 0.0, 0.2725], ["Ge", 0.2472, 0.25, 0.2725], ["Si", 0.0027, 0.5, 0.2725], ["Ge", 0.2472, 0.75, 0.2725], ["Si", 0.5027, 0.0, 0.2725], ["Ge", 0.7472, 0.25, 0.2725], ["Si", 0.5027, 0.5, 0.2725], ["Ge", 0.7472, 0.75, 0.2725], ["Si", 0.1223, 0.375, 0.2271], ["Ge", 0.3778, 0.125, 0.2271], ["Si", 0.1223, 0.875, 0.2271], ["Ge", 0.3778, 0.625, 0.2271], ["Si", 0.6223, 0.375, 0.2271], ["Ge", 0.8778, 0.125, 0.2271], ["Si", 0.6223, 0.875, 0.2271], ["Ge", 0.8778, 0.625, 0.2271], ["Si", 0.0027, 0.25, 0.1817], ["Ge", 0.2472, 0.0, 0.1817], ["Si", 0.0027, 0.75, 0.1817], ["Ge", 0.2472, 0.5, 0.1817], ["Si", 0.5027, 0.25, 0.1817], ["Ge", 0.7472, 0.0, 0.1817], ["Si", 0.5027, 0.75, 0.1817], ["Ge", 0.7472, 0.5, 0.1817], ["Si", 0.1223, 0.125, 0.1363], ["Ge", 0.3778, 0.375, 0.1363], ["Si", 0.1223, 0.625, 0.1363], ["Ge", 0.3778, 0.875, 0.1363], ["Si", 0.6223, 0.125, 0.1363], ["Ge", 0.8778, 0.375, 0.1363], ["Si", 0.6223, 0.625, 0.1363], ["Ge", 0.8778, 0.875, 0.1363], ["Si", 0.9978, 0.0019, 0.0908], ["Ge", 0.2503, 0.2512, 0.0907], ["Si", 0.0033, 0.5009, 0.0898], ["Ge", 0.2491, 0.7505, 0.0912], ["Si", 0.5022, 0.9955, 0.0921], ["Ge", 0.7506, 0.2489, 0.0892], ["Si", 0.5052, 0.498, 0.0903], ["Ge", 0.7487, 0.7512, 0.0889], ["Si", 0.1253, 0.3755, 0.0444], ["Ge", 0.3845, 0.1227, 0.0479], ["Si", 0.1197, 0.8762, 0.0477], ["Ge", 0.3829, 0.6269, 0.0462], ["Si", 0.6265, 0.3745, 0.0434], ["Ge", 0.8787, 0.1231, 0.0414], ["Si", 0.6123, 0.8713, 0.0438], ["Ge", 0.8874, 0.6315, 0.0427], ["Si", 0.0304, 0.2298, 0.0007], ["Ge", 0.2333, 0.0168, 0.0048], ["Si", 0.0247, 0.7463, 0.9978], ["Ge", 0.239, 0.523, 0.9996], ["Si", 0.5144, 0.2345, 0.0023], ["Ge", 0.7164, 0.0161, 0.9991], ["Si", 0.5216, 0.7229, 0.9971], ["Ge", 0.7432, 0.5198, 0.9989], ["Ti", 0.1123, 0.9806, 0.8238], ["O", 0.4603, 0.1379, 0.6936], ["Y", 0.2434, 0.2485, 0.8186], ["O", 0.2998, 0.5203, 0.946], ["Ti", 0.6986, 0.3198, 0.5609], ["O", 0.9786, 0.2953, 0.9585], ["O", 0.951, 0.6505, 0.8682], ["O", 0.7538, 0.3134, 0.5045], ["O", 0.133, 0.3395, 0.7686], ["O", 0.2238, 0.9051, 0.6509], ["O", 0.2697, 0.8489, 0.4872], ["Y", 0.319, 0.7462, 0.811], ["O", 0.3358, 0.2622, 0.6288], ["Ti", 0.8741, 0.8748, 0.5391], ["O", 0.9937, 0.6116, 0.6332], ["O", 0.1291, 0.6316, 0.47], ["O", 0.7307, 0.688, 0.6377], ["O", 0.7021, 0.949, 0.8488], ["Y", 0.6534, 0.2008, 0.7341], ["O", 0.8712, 0.1045, 0.8891], ["O", 0.9749, 0.8112, 0.9548], ["Y", 0.0911, 0.7884, 0.6176], ["O", 0.8775, 0.2479, 0.7649], ["O", 0.4824, 0.9655, 0.5041], ["Y", 0.87, 0.8863, 0.8993], ["O", 0.6725, 0.4657, 0.5858], ["Ti", 0.4651, 0.7495, 0.7078], ["O", 0.4154, 0.2923, 0.9711], ["O", 0.0593, 0.1461, 0.8276], ["O", 0.3772, 0.2604, 0.7587], ["O", 0.0781, 0.5515, 0.8031], ["O", 0.1636, 0.9606, 0.8769], ["O", 0.7369, 0.7187, 0.8944], ["O", 0.7623, 0.1766, 0.5861], ["O", 0.4641, 0.7563, 0.9499], ["O", 0.952, 0.9145, 0.8315], ["O", 0.4161, 0.5237, 0.6], ["O", 0.9383, 0.7464, 0.5635], ["O", 0.2428, 0.7597, 0.5674], ["Ti", 0.3626, 0.6781, 0.6031], ["O", 0.2566, 0.2425, 0.5118], ["O", 0.5857, 0.8552, 0.7079], ["O", 0.8989, 0.3915, 0.5916], ["O", 0.3085, 0.5674, 0.7769], ["Y", 0.5616, 0.8284, 0.8839], ["O", 0.3445, 0.8221, 0.7393], ["O", 0.9944, 0.83, 0.6869], ["O", 0.6179, 0.1445, 0.9797], ["O", 0.7531, 0.2435, 0.677], ["Y", 0.9652, 0.7267, 0.7991], ["O", 0.2717, 0.4193, 0.703], ["O", 0.26, 0.0508, 0.7923], ["O", 0.4414, 0.457, 0.4991], ["Ti", 0.3781, 0.2907, 0.6849], ["O", 0.7987, 0.5036, 0.9443], ["O", 0.14, 0.8298, 0.7904], ["O", 0.6206, 0.613, 0.4736], ["O", 0.7762, 0.8011, 0.4991], ["Y", 0.8554, 0.0935, 0.8131], ["O", 0.6377, 0.3705, 0.7768], ["O", 0.515, 0.3763, 0.6907], ["Y", 0.6658, 0.1184, 0.8998], ["O", 0.987, 0.976, 0.5834], ["Y", 0.8386, 0.5898, 0.5911], ["Ti", 0.0259, 0.3694, 0.5525], ["Ti", 0.3502, 0.868, 0.5396], ["Ti", 0.0865, 0.5266, 0.86], ["O", 0.2068, 0.6409, 0.8695], ["O", 0.7023, 0.487, 0.8523], ["O", 0.8636, 0.5818, 0.7643], ["Y", 0.3676, 0.3637, 0.5572], ["O", 0.8012, 0.9699, 0.6599], ["O", 0.0876, 0.5888, 0.7165], ["Y", 0.5997, 0.0635, 0.5546], ["Y", 0.146, 0.4887, 0.649], ["O", 0.1259, 0.102, 0.4617], ["O", 0.9782, 0.9586, 0.496], ["O", 0.5332, 0.6071, 0.7214], ["O", 0.1301, 0.1295, 0.9842], ["O", 0.2839, 0.9489, 0.9545], ["O", 0.2352, 0.1041, 0.7061], ["O", 0.0113, 0.2159, 0.5447], ["Y", 0.8906, 0.6416, 0.6972], ["Ti", 0.3297, 0.0079, 0.8991], ["O", 0.9639, 0.1561, 0.6492], ["O", 0.7499, 0.9371, 0.5736], ["Y", 0.0415, 0.211, 0.7238], ["Ti", 0.3783, 0.0984, 0.7489], ["Y", 0.466, 0.4537, 0.7604], ["O", 0.547, 0.2583, 0.5575], ["O", 0.4778, 0.7227, 0.648], ["Ti", 0.8718, 0.0675, 0.6157], ["O", 0.1374, 0.6556, 0.9829], ["O", 0.7603, 0.0347, 0.7498], ["Ti", 0.6021, 0.3507, 0.8448], ["O", 0.2383, 0.6581, 0.642], ["O", 0.9338, 0.4206, 0.8641], ["Y", 0.3412, 0.0529, 0.6367], ["O", 0.827, 0.8098, 0.7485], ["O", 0.5668, 0.2991, 0.8994], ["O", 0.787, 0.4824, 0.6668], ["O", 0.5179, 0.7713, 0.8158], ["Y", 0.5888, 0.534, 0.6501], ["O", 0.1643, 0.4135, 0.5794], ["O", 0.0024, 0.0178, 0.743], ["O", 0.4672, 0.7829, 0.5671], ["Y", 0.2702, 0.7307, 0.9278], ["Y", 0.6386, 0.8616, 0.6351], ["Y", 0.1667, 0.9085, 0.7181], ["O", 0.1712, 0.379, 0.8714], ["Ti", 0.8756, 0.938, 0.7156], ["Y", 0.0045, 0.2516, 0.8919], ["O", 0.0028, 0.3694, 0.6821], ["Y", 0.8352, 0.417, 0.796], ["O", 0.6286, 0.6286, 0.9876], ["O", 0.9871, 0.4683, 0.5045], ["O", 0.5192, 0.0046, 0.6127], ["Y", 0.6381, 0.8928, 0.7795], ["Y", 0.3688, 0.3548, 0.9079], ["O", 0.7315, 0.9597, 0.9449], ["Ti", 0.1741, 0.4964, 0.752], ["O", 0.356, 0.841, 0.8761], ["O", 0.4935, 0.0153, 0.8998], ["O", 0.2912, 0.008, 0.5659], ["O", 0.5213, 0.0543, 0.7715], ["Ti", 0.8618, 0.3401, 0.6535], ["O", 0.6314, 0.1119, 0.4737], ["O", 0.4363, 0.382, 0.8343], ["O", 0.301, 0.1692, 0.8851], ["Ti", 0.8063, 0.5715, 0.8904], ["O", 0.7025, 0.2174, 0.8356], ["Y", 0.1243, 0.0687, 0.5355]]}, "definitions": "The barrier for holes is the channel's valence edge less the insulator's, and that for electrons is the insulator's conduction edge less the channel's. By our own rule, the glass's valence edge passes over one filled level for every 20 anions, which in oxides usually puts it 0.2 to 0.7 eV under the highest, and with nitrogen can put it further. Its conduction edge passes over up to as many empty levels that are spread over fewer than ten atoms.", "run_times": ["r²SCAN and HSE06 on the channel's crystal in our DFT code (8 atoms): 40 s on 16 vCPUs (AMD EPYC).", "melt, quench and vibrations of the glass with PET-MAD, 6 runs (100 atoms): 2,021 to 2,573 s each on 4 vCPUs (AMD EPYC).", "r²SCAN relaxation of the glass in our DFT code, 6 runs (100 atoms): 117 to 569 s each on 16 vCPUs (AMD EPYC, Intel Xeon).", "levels of the glass in our DFT code, once with HSE06 and twice with dielectric-dependent PBE0, 6 runs (100 atoms): 233 to 410 s each on 16 vCPUs (AMD EPYC, Intel Xeon).", "melt and quench of the insulator on the channel with PET-MAD, 10 runs (220 atoms): 956 to 1,367 s each on 16 vCPUs (AMD EPYC).", "r²SCAN relaxation of the stack in our DFT code, 10 runs (220 atoms): 163 to 294 s each on 16 vCPUs (AMD EPYC, Intel Xeon)."]}